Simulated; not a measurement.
{"formula": "HfZrRh2Sb2", "space_group": "R3m", "property": "Raman spectrum", "method": {"name": "harmonic modes at Γ, from force constants, Born charges and Raman tensors by perturbation theory in r²SCAN, with Placzek's formula for a powder's areas at 532 nm and 300 K, off resonance", "program": "The DFT code, with our own scripts for the modes, their symmetries and their areas", "known_error": "In our tests on 40 insulators, half of 110 measured Raman lines were met within 1.4%, and nine in ten within 7%; the line of largest area was the one that is measured strongest in 8 of 10 crystals (whose spectra we took from memory), and no efficiency was set against a measured one."}, "notes": ["Strongest means of largest area. Widths aren't calculated, and a narrow line may stand taller.", "Only a few kinds of bond are examined in naming a mode's motion, so it may also stretch others.", "Stability away from Γ wasn't calculated.", "The values leave out spin–orbit coupling.", "The remaining notes are on the crystal's structure and ground state.", "The gap in r²SCAN is typically 20 to 30% too narrow, by our tests."], "caution": "Some of these results are doubtful; see the notes after them.", "structure": {"cell": {"a": 4.441, "c": 21.761}, "sites": [["Hf", "3a", 0, 0, 0], ["Zr", "3a", 0, 0, 0.4999], ["Rh", "3a", 0, 0, 0.1245], ["Rh", "3a", 0, 0, 0.6254], ["Sb", "3a", 0, 0, 0.2504], ["Sb", "3a", 0, 0, 0.7496]], "relaxed_in": "r²SCAN", "starting_structure": "a calculated one from the Alexandria database"}, "values": {"lines_allowed_by_symmetry": 10, "strongest_line_cm-1": 207, "strongest_line_percent_of_area": 35, "strongest_line_efficiency_1e-9_per_cm_per_sr": 2200, "total_efficiency_1e-9_per_cm_per_sr": 6300, "lines": [{"frequency_cm-1": 99, "symmetry": "E", "area_percent_of_strongest": 2, "kinetic_energy_and_motion": "Rh 41%, Sb 29%, Hf 19%"}, {"frequency_cm-1": 145, "symmetry": "E", "area_percent_of_strongest": 17, "kinetic_energy_and_motion": "Hf 46%, Sb 43%"}, {"frequency_cm-1": 155, "symmetry": "A1", "area_percent_of_strongest": 26, "kinetic_energy_and_motion": "Hf 62%, Sb 32%"}, {"frequency_cm-1": 162, "symmetry": "A1", "area_percent_of_strongest": 6, "kinetic_energy_and_motion": "Sb 76%, Rh 17%"}, {"frequency_cm-1": 180, "symmetry": "E", "area_percent_of_strongest": 31, "kinetic_energy_and_motion": "Sb 56%, Zr 30%; stretches Rh–Sb"}, {"frequency_cm-1": 183, "symmetry": "A1", "area_percent_of_strongest": 2, "kinetic_energy_and_motion": "Rh 53%, Sb 28%, Zr 18%; stretches Rh–Sb"}, {"frequency_cm-1": 197, "symmetry": "E", "area_percent_of_strongest": 42, "kinetic_energy_and_motion": "Rh 63%, Sb 31%; stretches Rh–Sb"}, {"frequency_cm-1": 201, "symmetry": "A1", "area_percent_of_strongest": 29, "kinetic_energy_and_motion": "Rh 72%, Sb 23%; stretches Rh–Sb"}, {"frequency_cm-1": 207, "symmetry": "E", "area_percent_of_strongest": 100, "kinetic_energy_and_motion": "Rh 53%, Zr 40%; stretches Rh–Sb"}, {"frequency_cm-1": 216, "symmetry": "A1", "area_percent_of_strongest": 32, "kinetic_energy_and_motion": "Zr 66%, Rh 26%"}], "optical_modes_by_where_symmetry_allows_them": {"Raman and infrared": "5A1 + 5E"}, "mean_electronic_permittivity": 14.84}, "ground_state": {"method": "r²SCAN", "program": "dft", "energy_above_hull_meV_per_atom": 0, "magnetic_order": "none"}, "notes_on_the_results": {"notes": ["For the three strongest lines, the sites with at least 15% of the kinetic energy are: Rh1 (52%) and Zr (40%) in the E line at 207 cm⁻¹; Rh2 (63%) and Sb1 (31%) in the E line at 197 cm⁻¹; Zr (66%) and Rh1 (26%) in the A1 line at 216 cm⁻¹. An element's sites are numbered in the structure's order.", "With a least direct gap of only 1.73 eV in r²SCAN, the Raman strengths are rough, and in our test a gap of 1.2 eV gave ZnO the wrong strongest line. They grow fast as a gap narrows, so any error in the gap shows in them, and a laser of 2.33 eV that is near the real gap, or above it, gives other strengths, by resonance.", "Polar modes are given at their transverse frequencies, with only the Raman area that is scattered within about 15 cm⁻¹ of those. Their longitudinal and oblique waves scatter at other frequencies, up to 243 cm⁻¹, and are left out of the lines, the total and the shares."]}, "run_times": {"this_property": ["r²SCAN DFPT Γ-point phonons, permittivity and Born charges with their ground state (6 atoms, 108 k-points, further k-points of its own for the field's response): 83 s on 4 vCPUs (Intel Xeon).", "r²SCAN DFPT Raman tensors and χ⁽²⁾ with their ground state (6 atoms, 5×5×5 k-mesh, 9×9×9 k-mesh for the density and further k-points of its own for the field's response): 2.4 min on 16 vCPUs (AMD EPYC).", "Together these used 44 vCPU-minutes."]}}